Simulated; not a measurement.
{"formula": "Pt2Cu", "space_group": "Cmcm", "property": "Bader charges", "method": {"name": "r²SCAN, with Bader's analysis of the density", "program": "our DFT code", "known_error": "In our tests on over 100 crystals, our DFT code's and VASP's mean charges of an element differed by 0.01 e in the median, and by about 0.3 e at most, in perchlorates, where our DFT code's match a calculation with all the electrons."}, "notes": ["Sites are numbered by element in the order of the structure's list, and are given only where an element's atoms differ by 0.05 e or more.", "A Bader charge is not an oxidation state: in a salt it's usually smaller, and in an alloy it also counts how the atoms share the space.", "Our own script averages the atoms' charges, and gives any maximum of the density on a bond between two like atoms of a non-metal or metalloid to those atoms.", "Electrons between the atoms, as in an electride, count as an atom's unless the density has a maximum there.", "The values leave out spin–orbit coupling."], "values": {"mean_charges_e": {"Pt": -0.22, "Cu": 0.44}, "charges_of_unlike_sites_e": {"Pt1": -0.25, "Pt2": -0.19}, "mean_basin_volumes_Å3": {"Pt": 16.2, "Cu": 10.1}}, "structure": {"cell": {"a": 3.79, "b": 11.561, "c": 3.877}, "sites": [["Pt", "4c", 0, 0.0788, 0.25], ["Pt", "4c", 0, 0.7539, 0.25], ["Cu", "4c", 0, 0.4184, 0.25]], "relaxed_in": "r²SCAN", "starting_structure": "a calculated one from the Alexandria database"}, "ground_state": {"method": "r²SCAN", "program": "our DFT code", "energy_above_hull_meV_per_atom": 27, "magnetic_order": "none"}, "run_times": {"this_property": ["Our DFT code, r²SCAN single point with Bader charges (6 atoms, 972 k-points): 46 s on 4 vCPUs (Intel Xeon)."]}}